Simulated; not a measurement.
{"formula": "CuCo2(PO4)2", "space_group": "P-1", "property": "effective masses", "method": {"name": "r²SCAN+U without spin–orbit coupling or phonons, as the bare bands' conductivity masses, averaged over each edge's carriers at 300 K", "program": "The DFT code and BoltzTraP2 26.3.1"}, "notes": ["A carrier's mass is the harmonic mean over directions.", "The distance to the next band is the least at one k-point, among the states within 0.1 eV of the edge.", "The moments are held in their order, which a real crystal may have lost at 300 K. Another order, even of nearly the same energy, can halve or double a heavy mass.", "Values are capped at 50 mₑ. A heavier mass is only rough, and the interpolation's noise can make it far too light.", "These masses can depend strongly on the U, and with the same U two codes differed by a quarter in one of our tests. Real carriers in such a crystal may hop as small polarons, which are left out.", "The remaining notes are on the crystal's structure and ground state.", "r²SCAN+U can choose the wrong magnetic order, or give one to a crystal that really has none."], "caution": "Some of these results are doubtful; see the notes after them.", "structure": {"cell": {"a": 4.819, "b": 5.241, "c": 6.482, "alpha": 72.38, "beta": 86.6, "gamma": 68.45}, "sites": [["Cu", "1a", 0, 0, 0], ["Co", "2i", 0.289, 0.2486, 0.3171], ["P", "2i", 0.3608, 0.3522, 0.782], ["O", "2i", 0.1546, 0.6584, 0.6684], ["O", "2i", 0.2361, 0.2242, -0.0022], ["O", "2i", 0.3281, 0.6442, 0.1687], ["O", "2i", 0.3969, 0.1552, 0.638]], "relaxed_in": "r²SCAN+U (U = 2.3 eV on Co)", "starting_structure": "a calculated one from the Open Quantum Materials Database"}, "values": {"electron_mass_mₑ": 12, "electron_masses_by_direction_mₑ": {"at 3° from [110]": 6.4, "at 8° from [1−10]": 11, "normal to the ab plane": "over 50"}, "electron_density_of_states_mass_mₑ": 12, "effective_density_of_conduction_states_at_300_K_per_cm3": 9.8e+20, "distance_to_the_next_conduction_band_of_its_spin_eV": 2.0, "hole_mass_mₑ": 3.4, "hole_masses_by_direction_mₑ": {"at 14° from a": 1.5, "at 16° from [1−10]": 4.3, "normal to the ab plane": "over 50"}, "hole_density_of_states_mass_mₑ": 4.0, "effective_density_of_valence_states_at_300_K_per_cm3": 2e+20, "distance_to_the_next_valence_band_of_its_spin_eV": 0.26}, "ground_state": {"method": "r²SCAN+U", "program": "dft", "energy_above_hull_meV_per_atom": 0, "magnetic_order": "antiferromagnetic", "kind_of_order_is_decided_in_this_method": false}, "notes_on_the_results": {"notes": ["Electrons: 6.38 mₑ at 3° from [110], 11.1 at 8° from [1−10] and 23000 normal to the ab plane, with a harmonic mean of 12.2. Their density-of-states mass, with all bands and valleys, is 11.5 mₑ. At the edge's own wavevector, the next band of its spin lies 2.14 eV higher. Among the states within 0.1 eV of the edge, that vertical distance falls to about 2.00 eV.", "Holes: 1.54 mₑ at 14° from a, 4.28 at 16° from [1−10] and 280 normal to the ab plane, with a harmonic mean of 3.38. Their density-of-states mass, with all bands and valleys, is 3.95 mₑ. At the edge's own wavevector, the next band of its spin lies 0.38 eV lower. Among the states within 0.1 eV of the edge, that vertical distance falls to about 0.26 eV.", "The gap of these bands, 1.54 eV, is well under HSE06's, 3.39, but HSE06 can overstate the gaps of such compounds, so either may be the nearer.", "The magnetic cell is twice as large as the crystal's primitive cell. That folds the bands, so the next band can be the same one, brought from another wavevector.", "The remaining notes are on the crystal's structure and ground state.", "The magnetic order is undecided, since the lowest states are too close to rank with confidence.", "The crystal has moments on Cu, which has no U, and in our tests on such compounds the gap in r²SCAN+U was typically a third of HSE06's."], "on_the_method": {"known_error": "We have no test on magnets or on bands as narrow as its electrons' and holes', whose masses depend strongly on the functional and the U, and whose real carriers often hop as small polarons."}}, "run_times": {"this_property": ["r²SCAN+U single point with band energies, 5 runs (26 atoms, 176 k-points, spin-polarised): from 24 s (bands at 1 k-point) to 1.9 min (bands at 320 k-points) on 16 vCPUs (AMD EPYC), summing to 5.3 min.", "BoltzTraP2, band interpolation and Boltzmann transport (26 atoms, 8 bands, 366 irreducible k-points): 5 s on 4 vCPUs (AMD EPYC).", "Together these used 85 vCPU-minutes."]}}